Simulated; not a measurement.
{"formula": "In7GaP8", "space_group": "F-43m", "property": "point defect", "of": {"defect": "In vacancy", "site": ["In", "4a", 0, 0, 0]}, "method": {"name": "HSE06 supercell at one k-point, with the atoms held where r²SCAN+rVV10 left them after a search in PBEsol, and corrected for its size", "program": "VASP 6.6.1, with our DFT code for the band gap and the permittivities, and pydefect 0.10.1 for the correction", "known_error": "This sort of defect wasn't checked systematically, but donors' levels deeper than 0.1 eV were 0.3 eV from measured ones on average, and anion vacancies' 0.5 eV."}, "caution": "Some of these results are doubtful; see the notes after them.", "structure": {"cell": {"a": 11.661}, "sites": [["In", "4a", 0, 0, 0], ["In", "24g", 0.0004, 0.25, 0.25], ["Ga", "4b", 0.5, 0.5, 0.5], ["P", "16e", 0.3804, 0.3804, 0.3804], ["P", "16e", 0.875, 0.875, 0.875]], "relaxed_in": "r²SCAN+rVV10", "starting_structure": "an ordered model of a disordered alloy, made by putting other elements into a structure from the Materials Project or the Crystallography Open Database and relaxing it with the learned potential PET-OMat"}, "values": {"host_band_gap_eV": 1.41, "stable_charges": [1, -3], "further_charges_may_be_stable": true, "transition_levels": [{"charges": "+1/-3", "above_valence_band_eV": 1.23, "below_conduction_band_eV": 0.18}]}, "ground_state": {"method": "r²SCAN+rVV10", "program": "our DFT code", "energy_above_hull_meV_per_atom": 14, "magnetic_order": "none"}, "notes_on_the_results": {"notes": ["Charges from +1 to −3 were calculated, in a supercell of 64 atoms whose images lie 11.7 Å apart. There, at one mean-value k-point, away from Γ, VASP relaxed 26 defect structures with PBEsol, and then, with r²SCAN+rVV10, the best at each charge that the defect held. A relaxation stops, often at its first step in the second functional, once it is predicted to gain under 4 meV more in the first or 8 meV in the second, and that gain is counted. One that runs out of steps may have up to 50 meV left. The size correction (after Kumagai and Oba) uses a static permittivity of 12.5. Of two sites it is on the one that is lowest at a charge of −3, by 0.17 eV in PBEsol. Its other charges were started only there, and on another site its levels may differ.", "VASP then ran HSE06 on five of the defect's structures and on the perfect cell, with the atoms held. Those are the states that were stable in r²SCAN or might become so, and the hybrid hasn't tested any other charge. The valence-band top is the perfect cell's highest level, moved by r²SCAN's step from its k-point to the true top, and the gap of 1.4 eV is HSE06's by our DFT code.", "A hybrid can put a charge's structures and spins in another order than r²SCAN+rVV10 does, and tends to favour bonds between anions. So any other one that r²SCAN+rVV10 had relaxed was to be repeated too, if by r²SCAN+rVV10's differences of energy it would come within 0.2 eV of being stable in HSE06, or within 0.8 eV where it has more such bonds than r²SCAN+rVV10's choice. That added one run, at a charge of −1, but that changes none of the stable states.", "As the Fermi level rises through the gap, the defect's charge goes from +1 to −3. (+1/−3) lies 1.23 eV above the valence-band top and 0.18 eV below the conduction-band bottom. It takes more than one electron at once (negative U), and there the charge 0 lies 0.17 eV higher by a hydrogen-like estimate, −1 lies 0.33 eV higher and −2 lies 0.25 eV higher.", "At a charge of −3, its 4 nearest P (at first 2.52 Å away) move about 0.35 Å inwards. At a charge of +1, one P atom nearby moves 2.6 Å, into the empty site, and then has 3 P at 2.25 Å.", "At a charge of −1 or above, the vacancy's holes can bond the anions around it in many ways. So further starting structures brought those anions together, or moved one towards the empty site. The most promising new structures, if any, were also relaxed in r²SCAN+rVV10, and count where it finds them clearly lower. A still lower one isn't ruled out. That near the conduction-band bottom, and at so high a charge, (+1/−3) may not lie in the gap at all, given the error of the correction for the cell's size.", "No charge more positive than +1 was calculated, though one was stable low in the gap for most such vacancies that we took further, so a level may be missing. At a charge of +1 it has in effect become P on In's site beside a vacancy of P. No barrier to that change was calculated, so a plain vacancy may persist, with other levels. Only the nearest neighbours are listed, so longer bonds may be left out.", "The remaining notes are on the crystal's structure and ground state.", "At its size, the gap in r²SCAN+rVV10 is typically 20 to 40% too narrow, by our tests, and can be under half the real one."]}, "run_times": {"this_property": ["Our DFT code, r²SCAN single point, 2 runs (16 atoms): 5 s (3×3×3 k-mesh) and 8 s (5×5×5 k-mesh) on 4 vCPUs (AMD EPYC).", "Our DFT code, r²SCAN single point with band energies, 3 runs (16 atoms): from 6 s (3×3×3 k-mesh, bands at 2 k-points) to 12 s (3×3×3 k-mesh, bands at 22 k-points) on 4 vCPUs (AMD EPYC), summing to 28 s.", "Our DFT code, HSE06 single point (16 atoms, 4×4×4 k-mesh): 46 s on 16 vCPUs (AMD EPYC).", "Our DFT code, r²SCAN DFPT Γ-point phonons, permittivity and Born charges with their ground state (16 atoms, 4×4×4 k-mesh, 6×6×6 k-mesh for the density and further k-points of its own for the field's response): 83 s on 16 vCPUs (AMD EPYC).", "pydefect, finite-size charge corrections, 32 runs: 2 to 4 s each on 4 vCPUs, summing to 78 s.", "Its runs, timed or not, include those on the perfect crystal, and the semilocal search for the defect's structures."]}}